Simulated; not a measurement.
{"material": "amorphous Fe₆₀Co₂₈Zr₁₂", "nominal_atomic_percent": {"Co": 28.0, "Fe": 60.0, "Zr": 12.0}, "how_its_cells_were_made": "The learned potential PET-OMat-S 1.0 cooled 4 melts of about 100 atoms (starting temperature 1700 to 1900 K) at 13 to 15 K/ps, with its pressure corrected to DFT's, to 45% of their starting temperature, and then to 300 K in a few ps. VASP, in r²SCAN at one k-point, with collinear spin from a ferromagnetic start, then relaxed each glass's atoms and volume at 0 K. So fast a quench leaves more disorder than a real glass has, and the composition may really crystallise or unmix.", "cell": "Number 2 of 4. One cell's values scatter about the glass's.", "atoms_in_the_cell": {"Co": 28, "Fe": 60, "Zr": 12}, "structure": {"method": "A learned potential's quench, relaxed in r²SCAN by VASP.", "cubic_cell_side_angstrom": 10.914, "positions_angstrom": {"Co": [[10.72, 3.89, 8.94], [8.56, 6.56, 3.49], [1.86, 3.63, 2.07], [5.56, 6.26, 5.0], [6.25, 8.44, 0.39], [6.46, 3.11, 7.15], [4.59, 2.38, 5.58], [6.95, 7.35, 7.28], [1.48, 4.86, 4.52], [9.18, 7.21, 5.94], [3.08, 8.82, 3.01], [3.86, 1.69, 0.93], [9.39, 10.43, 9.66], [2.33, 7.94, 8.19], [10.75, 9.69, 5.59], [7.1, 10.27, 4.6], [7.69, 5.42, 5.63], [3.35, 5.74, 8.19], [1.33, 2.14, 7.81], [0.82, 0.89, 5.57], [0.7, 5.72, 0.39], [2.0, 6.5, 6.33], [9.22, 9.03, 4.02], [7.0, 3.55, 9.32], [10.59, 5.53, 6.75], [3.98, 8.41, 0.82], [7.29, 1.72, 3.98], [9.83, 4.93, 4.66]], "Fe": [[8.58, 8.05, 10.74], [9.36, 0.71, 5.11], [0.13, 8.11, 9.99], [10.04, 7.23, 1.69], [5.11, 6.31, 0.59], [3.73, 9.89, 7.98], [8.48, 4.87, 7.81], [9.09, 7.25, 8.46], [4.82, 7.8, 9.24], [9.96, 0.92, 0.98], [5.66, 5.21, 2.8], [8.04, 2.2, 1.79], [0.21, 1.62, 9.84], [2.81, 0.92, 9.59], [2.77, 6.71, 10.28], [7.68, 10.58, 0.38], [1.45, 8.3, 1.17], [2.92, 10.47, 1.18], [6.66, 4.17, 0.66], [2.93, 0.87, 6.65], [1.64, 4.38, 7.27], [5.02, 1.01, 7.75], [7.1, 0.67, 8.93], [6.93, 6.39, 9.65], [2.64, 9.25, 10.02], [4.31, 3.95, 1.05], [7.08, 1.05, 6.31], [1.47, 1.53, 1.11], [0.77, 6.08, 8.8], [5.36, 7.62, 2.68], [3.82, 4.84, 5.92], [3.73, 3.16, 7.77], [7.72, 8.69, 2.26], [3.68, 3.93, 3.62], [9.84, 9.45, 1.2], [7.43, 6.4, 1.43], [6.14, 3.86, 4.83], [4.88, 4.89, 9.67], [4.38, 7.44, 6.75], [0.76, 10.41, 10.9], [8.61, 2.22, 10.35], [5.92, 9.67, 7.07], [10.73, 5.07, 2.48], [7.16, 7.99, 4.95], [0.22, 7.89, 7.09], [5.04, 10.5, 10.16], [8.45, 3.13, 5.45], [4.96, 0.16, 5.24], [7.07, 9.06, 9.16], [10.69, 3.26, 0.69], [8.59, 0.06, 2.83], [3.37, 6.85, 4.48], [10.81, 3.17, 6.07], [8.05, 4.29, 3.0], [2.24, 2.87, 5.47], [4.87, 2.45, 9.7], [5.6, 2.64, 2.68], [5.78, 5.35, 7.48], [4.93, 8.81, 4.67], [6.24, 1.65, 0.39]], "Zr": [[3.01, 1.17, 3.57], [2.44, 9.28, 5.62], [0.41, 7.26, 4.18], [10.58, 2.46, 3.39], [8.62, 9.62, 6.98], [2.21, 3.75, 10.14], [0.79, 10.4, 8.11], [9.14, 5.18, 10.64], [0.57, 10.3, 2.99], [2.75, 6.09, 2.08], [5.57, 10.54, 2.31], [9.27, 1.8, 7.76]]}}, "density": {"method": "The volume that VASP's r²SCAN gave after the learned potential's quench.", "known_error": "Against 31 measured amorphous metals it was 3% high on average, and its root-mean-square error in a change was 9%.", "g_per_cm3": 7.79}}